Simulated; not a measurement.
{"material": "amorphous Zr₇₁Ta₂₉ oxide", "family": "optical oxide films and glasses", "design": {"base": "Zr", "second": "Ta", "second_percent": 29, "third": null, "third_percent": 0, "fourth": null, "fourth_percent": 0}, "nominal_atomic_percent": {"O": 68.2, "Ta": 9.22, "Zr": 22.58}, "method": "One cell of this glass, which learned potentials quenched from the melt and DFT then relaxed. One cell's values scatter about the glass's. Springs kept the hot anions from pairing. So fast a quench leaves more disorder than a real glass has, and the composition may really crystallise or unmix. VASP then calculated the cells in r²SCAN+rVV10 at one k-point, without spin. A cell counts as relaxed if no force is over 0.15 eV/Å. A learned potential proposes how the ions follow a strain or a field, and directions in which it slides are pinned. That can leave one cell's modulus a fifth too high. The moduli are Voigt's averages, an upper bound. Neighbours are counted within 1.32 times the cation's usual distance to its three nearest anions, and their means are over the cations. The mean bond length averages each kind of bond's median. The formation energy is from the elements' crystals and molecules, whose runs had their own cutoff and k-meshes, with no correction. The electrons' responses are plain r²SCAN's. The spectrum is of independent electrons on a finer mesh, with the empty bands raised by HSE06's shift. Tauc's line is fitted where α is 30,000 to 200,000 per cm, and no gap is given where it ends well below the cells' lowest transitions. The index is at 633 nm, from ε∞ in a finite field, with that spectrum's dispersion.", "check_against_measurements": {"summary": "Against measurements on dense films and bulk glasses of oxides and oxynitrides, this method's mean error, and its root-mean-square error in a change, were: density 1% low and 5% (45 cases); Young's modulus 18% low and 21% (29 cases); index 1% high and 3% (34 cases); dielectric constant κ 3% low and 37% (76 cases); Tauc gap 13% low and 23% (31 cases, and 1 with no value). Over amorphous materials of all sorts, they were 1% high and 2% for 50 bond lengths, and 1% high and 13% for 53 coordination numbers. No formation energy or thermal conductivity was compared.", "properties": {"density": {"bar": "met", "least_change_taken_as_resolved": "12%"}, "Young's modulus": {"bar": "missed, with an error in a change of 21% (23% among films), against a bar of 11% and 64% for predicting no change", "least_change_taken_as_resolved": "26%"}, "refractive index": {"bar": "missed, with an error in a change of 4.1% among films, against a bar of 3.5% and 19% for predicting no change", "least_change_taken_as_resolved": "7%"}, "dielectric constant κ": {"bar": "missed, with an error in a change of 37% (45% among films), against a bar of 15% and 90% for predicting no change", "least_change_taken_as_resolved": "57%"}, "Tauc gap": {"bar": "missed, with an error in a change of 23%, against a bar of 9% and 39% for predicting no change", "least_change_taken_as_resolved": "26%"}, "mean bond length": {"bar": "missed, with an error in a change of 2.7% among films, against a bar of 2% and 22% for predicting no change", "least_change_taken_as_resolved": "4%"}, "mean coordination number": {"bar": "missed, with an error in a change of 13% (15% among films), against a bar of 10% and 69% for predicting no change", "least_change_taken_as_resolved": "17%"}}}, "known_limit": "In the comparison with measurements, five of nine films with much La or Zr had a calculated κ of 1.6 to 1.8 times the measured one, though two of LaLuO₃ had a third too little. So a rise in κ that comes from adding either may not be real.", "atoms_in_the_cell": {"O": 69, "Ta": 10, "Zr": 22}, "density_g_per_cm3": 6.286, "youngs_modulus_gpa": 105.023, "mean_coordination": 6.094, "mean_bond_length_angstrom": 2.092, "formation_energy_ev_per_atom": -3.415, "bulk_modulus_gpa": 86.46, "shear_modulus_gpa": 40.47, "failures": [], "structure_from_the_learned_potential": {"cubic_cell_side_angstrom": 10.934, "positions_angstrom": {"O": [[2.345, 5.65, 4.112], [9.157, 8.978, 9.467], [3.487, 3.382, 0.468], [7.404, 3.615, 1.875], [1.418, 3.729, 5.852], [5.265, 5.418, 8.214], [8.236, 3.911, 8.506], [7.798, 10.92, 3.318], [5.65, 9.262, 3.963], [4.243, 3.967, 3.12], [7.232, 7.79, 10.671], [0.361, 10.349, 9.938], [10.43, 9.769, 6.915], [2.221, 10.132, 5.106], [1.349, 1.549, 0.329], [10.697, 4.872, 3.621], [1.744, 8.986, 7.817], [5.21, 8.162, 9.013], [6.641, 9.219, 6.907], [0.461, 1.205, 5.04], [1.814, 5.585, 1.379], [4.246, 4.018, 5.713], [4.85, 8.036, 1.323], [10.3, 8.409, 3.439], [2.89, 8.802, 10.186], [10.655, 4.63, 7.895], [7.902, 0.698, 5.967], [7.569, 7.224, 8.035], [9.441, 9.463, 1.027], [10.242, 7.286, 7.58], [2.919, 0.247, 7.894], [5.336, 10.638, 8.916], [4.048, 8.609, 6.937], [1.655, 2.848, 3.044], [8.054, 5.846, 1.014], [4.723, 6.711, 5.368], [10.302, 3.849, 0.681], [3.196, 3.117, 8.381], [5.704, 2.683, 10.279], [2.822, 5.546, 9.566], [3.012, 7.954, 3.603], [9.218, 2.732, 3.347], [5.867, 1.575, 1.779], [3.418, 0.338, 10.497], [0.725, 1.56, 7.856], [6.358, 2.873, 4.429], [3.345, 1.891, 4.8], [0.781, 10.869, 2.312], [9.365, 5.73, 9.764], [8.309, 8.962, 4.811], [9.193, 3.071, 6.25], [3.408, 10.596, 2.273], [7.523, 8.0, 2.345], [5.36, 5.359, 0.239], [0.882, 7.503, 5.05], [8.096, 0.164, 8.605], [9.246, 6.207, 5.527], [6.084, 5.735, 2.77], [1.018, 3.605, 9.748], [7.068, 10.512, 10.818], [1.616, 8.291, 1.464], [8.75, 1.261, 1.081], [6.902, 5.503, 6.16], [0.39, 7.451, 10.029], [2.406, 6.179, 7.001], [10.278, 6.545, 1.668], [5.266, 0.321, 5.44], [6.081, 2.351, 7.3], [9.488, 2.022, 9.508]], "Ta": [[4.271, 9.009, 2.815], [8.75, 9.251, 2.773], [7.757, 1.774, 2.485], [6.375, 6.767, 1.124], [3.754, 9.517, 8.615], [6.901, 10.214, 5.377], [2.738, 3.866, 4.39], [5.17, 2.163, 5.662], [9.956, 3.896, 9.592], [10.927, 8.733, 8.566]], "Zr": [[4.505, 4.261, 9.503], [5.714, 5.117, 4.66], [9.191, 0.104, 10.353], [2.79, 7.582, 5.686], [8.076, 1.987, 7.617], [1.961, 0.624, 3.732], [2.154, 6.971, 10.835], [9.959, 7.999, 5.573], [1.743, 4.562, 7.807], [5.431, 0.785, 10.723], [7.011, 9.221, 9.052], [5.353, 3.67, 1.528], [8.693, 5.67, 7.394], [9.28, 7.315, 0.061], [1.187, 0.004, 6.675], [2.063, 1.645, 9.286], [10.533, 3.109, 4.904], [9.304, 4.676, 2.181], [1.557, 3.476, 1.004], [5.682, 7.057, 7.232], [1.744, 10.326, 0.685], [0.957, 6.889, 2.971]]}}, "structure_relaxed_by_dft": {"cubic_cell_side_angstrom": 10.913, "positions_angstrom": {"O": [[2.351, 5.664, 4.153], [9.162, 8.971, 9.423], [3.514, 3.354, 0.475], [7.41, 3.599, 1.843], [1.416, 3.733, 5.844], [5.207, 5.413, 8.173], [8.195, 3.904, 8.558], [7.778, 10.907, 3.349], [5.625, 9.292, 3.911], [4.245, 4.02, 3.119], [7.229, 7.786, 10.636], [0.399, 10.361, 9.863], [10.405, 9.739, 6.889], [2.195, 10.162, 5.05], [1.35, 1.535, 0.355], [10.699, 4.872, 3.628], [1.755, 8.947, 7.73], [5.206, 8.141, 8.984], [6.654, 9.19, 6.885], [0.428, 1.246, 5.009], [1.82, 5.572, 1.4], [4.242, 3.996, 5.7], [4.807, 7.982, 1.324], [10.289, 8.409, 3.448], [2.884, 8.772, 10.126], [10.636, 4.584, 7.892], [7.841, 0.725, 5.976], [7.569, 7.194, 8.017], [9.47, 9.414, 0.999], [10.229, 7.249, 7.573], [2.889, 0.248, 7.854], [5.332, 10.622, 8.882], [4.076, 8.612, 6.886], [1.666, 2.861, 3.019], [8.051, 5.832, 0.98], [4.722, 6.69, 5.337], [10.287, 3.857, 0.701], [3.185, 3.069, 8.37], [5.738, 2.66, 10.266], [2.817, 5.483, 9.579], [2.992, 7.959, 3.633], [9.173, 2.761, 3.394], [5.862, 1.57, 1.781], [3.396, 0.324, 10.452], [0.7, 1.594, 7.787], [6.326, 2.81, 4.394], [3.336, 1.891, 4.776], [0.732, 10.818, 2.298], [9.369, 5.734, 9.733], [8.27, 8.933, 4.776], [9.106, 3.141, 6.277], [3.37, 10.604, 2.235], [7.523, 8.012, 2.299], [5.371, 5.337, 0.219], [0.868, 7.494, 5.058], [8.075, 0.171, 8.602], [9.247, 6.172, 5.507], [6.141, 5.713, 2.754], [1.022, 3.566, 9.745], [7.054, 10.484, 10.81], [1.666, 8.277, 1.471], [8.757, 1.226, 1.133], [6.904, 5.459, 6.153], [0.429, 7.453, 10.03], [2.418, 6.151, 7.027], [10.261, 6.544, 1.684], [5.202, 0.28, 5.52], [6.035, 2.402, 7.321], [9.479, 2.013, 9.527]], "Ta": [[4.221, 9.005, 2.793], [8.75, 9.262, 2.757], [7.738, 1.783, 2.518], [6.369, 6.757, 1.102], [3.753, 9.499, 8.567], [6.866, 10.201, 5.353], [2.736, 3.867, 4.378], [5.141, 2.14, 5.668], [9.933, 3.891, 9.605], [0.017, 8.693, 8.545]], "Zr": [[4.532, 4.198, 9.457], [5.715, 5.11, 4.646], [9.175, 0.107, 10.349], [2.77, 7.549, 5.708], [8.02, 2.005, 7.639], [1.914, 0.667, 3.681], [2.213, 6.942, 10.825], [9.922, 7.987, 5.567], [1.744, 4.52, 7.807], [5.408, 0.764, 10.711], [7.015, 9.199, 9.019], [5.354, 3.66, 1.529], [8.691, 5.631, 7.38], [9.279, 7.311, 0.065], [1.164, 0.011, 6.628], [2.005, 1.6, 9.264], [10.487, 3.159, 4.947], [9.275, 4.694, 2.197], [1.571, 3.483, 0.981], [5.688, 7.044, 7.206], [1.725, 10.291, 0.675], [0.968, 6.878, 2.988]]}}, "run_times": ["melt and quench on the learned potential PET-MAD-S 1.6 (with VASP's single points, to correct its pressure), 6 runs (97 to 104 atoms): 4,891 to 10,771 s each on 4 vCPUs (AMD EPYC).", "r²SCAN+rVV10 relaxation in VASP, 6 runs (97 to 104 atoms): 375 to 1,068 s each on 16 vCPUs (AMD EPYC, Intel Xeon).", "r²SCAN response to a field in VASP, 4 runs (97 to 104 atoms): 1,674 to 2,140 s each on 16 vCPUs (AMD EPYC).", "r²SCAN+rVV10 force constants in VASP, 4 runs (97 to 104 atoms): 535 to 823 s each on 16 vCPUs (AMD EPYC, Intel Xeon).", "r²SCAN+rVV10 elastic constants in VASP, 6 runs (97 to 104 atoms): 705 to 1,504 s each on 16 vCPUs (AMD EPYC).", "HSE06 levels in VASP, 4 runs (97 to 104 atoms): 216 to 280 s each on 16 vCPUs (AMD EPYC, Intel Xeon).", "r²SCAN optical spectrum in VASP, 4 runs (97 to 104 atoms): 777 to 1,020 s each on 16 vCPUs (AMD EPYC)."]}